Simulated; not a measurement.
{"material": "amorphous Ca₃₂Nb₂₇Ti₂₁Au₂₀", "family": "amorphous metals", "design": {"base": "Ca", "second": "Nb", "second_percent": 27, "third": "Au", "third_percent": 20, "fourth": "Ti", "fourth_percent": 21}, "nominal_atomic_percent": {"Au": 20.0, "Ca": 32.0, "Nb": 27.0, "Ti": 21.0}, "method": "One cell of this glass, which learned potentials quenched from the melt and DFT then relaxed. One cell's values scatter about the glass's. So fast a quench leaves more disorder than a real glass has, and the composition may really crystallise or unmix. VASP then calculated the cells in r²SCAN at one k-point, without spin. A cell counts as relaxed if no force is over 0.15 eV/Å. For the moduli, our DFT code relaxed the atoms of this cell further, to a tolerance of 0.01 eV/Å, in r²SCAN at one k-point, at VASP's volume and with spin treated as in VASP. Atoms moved by up to 0.81 Å, so the moduli are of a slightly different structure from the other values'. Our DFT code then relaxed the atoms again under each of six strains, at ±1%. A cell gives no moduli if an atom then moves by over 0.15 Å. One k-point is coarse for a metal, so a finer mesh could move the moduli either way. The moduli are Voigt's averages, an upper bound. Neighbours are counted within the mean of their solid-angle shells, and their means are over the atoms. The mean bond length averages each kind of bond's median. The formation energy is from the elements' crystals and molecules, whose runs had their own cutoff and k-meshes, with no correction.", "check_against_measurements": {"summary": "Against measurements on amorphous metals, this method's mean error, and its root-mean-square error in a change, were: density 3% high and 9% (31 cases); Young's modulus 9% low and 17% (58 cases, and 2 with no value). Over amorphous materials of all sorts, they were 1% high and 2% for 50 bond lengths, and 1% high and 13% for 53 coordination numbers. No formation energy or thermal conductivity was compared. Magnetisations were compared almost only for alloys rich in Fe, Co and Ni. The spins start parallel, so a dilute alloy can keep a moment here and really be no ferromagnet, as Co₄₅Y₅₅ did, with 0.12 T. Moduli for which DFT relaxed the atoms under strain, as here, weren't compared with measurements. In those that were, a learned potential proposed how the atoms shift, which relaxes them less fully, and so gives stiffer values. So this record's method is probably further below measured moduli, on average, than that comparison shows.", "properties": {"density": {"bar": "missed, with an error in a change of 9%, against a bar of 5.5% and 80% for predicting no change", "least_change_taken_as_resolved": "10%"}, "Young's modulus": {"bar": "unchecked", "least_change_taken_as_resolved": "22%"}}}, "caution": "Some of these results are doubtful; see the notes after them.", "atoms_in_the_cell": {"Au": 20, "Ca": 32, "Nb": 26, "Ti": 21}, "density_g_per_cm3": 5.942, "youngs_modulus_gpa": 39.772, "mean_coordination": 11.697, "mean_bond_length_angstrom": 3.188, "formation_energy_ev_per_atom": -0.104, "bulk_modulus_gpa": 47.09, "shear_modulus_gpa": 14.63, "failures": [], "structure_from_the_learned_potential": {"cubic_cell_side_angstrom": 13.505, "positions_angstrom": {"Au": [[5.785, 0.946, 0.711], [1.933, 4.831, 8.91], [7.501, 2.88, 10.765], [1.535, 12.36, 9.176], [6.995, 11.285, 10.352], [9.83, 4.804, 6.305], [0.601, 0.272, 1.843], [1.33, 10.491, 11.397], [8.073, 5.819, 11.57], [11.66, 5.798, 2.999], [10.149, 9.664, 8.737], [1.845, 4.394, 3.203], [8.61, 11.33, 1.583], [13.167, 1.141, 6.052], [3.993, 8.24, 9.54], [11.787, 8.755, 1.936], [12.574, 5.817, 12.063], [4.701, 9.405, 1.329], [8.746, 1.004, 4.063], [7.999, 6.211, 2.392]], "Ca": [[10.385, 3.48, 11.706], [12.454, 4.711, 8.882], [1.555, 4.181, 11.776], [4.881, 5.288, 10.194], [7.053, 7.958, 0.251], [0.822, 0.04, 12.127], [10.453, 7.239, 10.352], [8.123, 4.729, 8.646], [6.176, 11.644, 13.395], [5.045, 1.294, 11.311], [12.242, 11.552, 9.868], [0.504, 6.533, 1.399], [11.584, 0.433, 3.813], [12.83, 8.971, 12.764], [10.403, 1.947, 7.025], [3.989, 11.171, 10.478], [6.973, 8.406, 10.06], [8.789, 0.679, 0.897], [0.614, 1.68, 8.796], [2.496, 11.487, 0.877], [10.286, 6.466, 0.495], [7.04, 3.881, 0.182], [9.476, 3.763, 3.306], [12.882, 3.14, 1.346], [12.661, 4.291, 5.22], [0.866, 7.506, 10.065], [4.056, 5.523, 1.476], [3.081, 1.997, 1.246], [8.715, 0.166, 9.879], [11.814, 11.66, 1.267], [3.264, 8.309, 12.534], [9.367, 10.536, 12.116]], "Nb": [[3.709, 0.365, 8.464], [5.215, 0.933, 6.023], [5.942, 11.567, 5.568], [3.259, 11.883, 6.469], [7.296, 5.799, 5.502], [12.567, 9.595, 7.287], [10.824, 12.024, 6.624], [12.252, 10.832, 4.643], [8.891, 11.611, 4.631], [12.424, 8.009, 4.655], [3.767, 0.061, 3.877], [6.21, 4.459, 3.597], [6.223, 1.983, 3.187], [8.623, 7.619, 7.289], [0.497, 7.044, 6.99], [5.962, 7.613, 3.585], [11.278, 7.058, 7.017], [2.243, 4.275, 6.206], [1.457, 9.647, 5.545], [6.47, 12.941, 3.307], [0.69, 9.62, 3.076], [1.513, 6.814, 4.625], [7.384, 9.023, 5.422], [6.333, 1.925, 8.24], [7.89, 13.5, 6.503], [3.082, 6.925, 7.281]], "Ti": [[2.389, 1.09, 6.131], [1.286, 1.909, 3.935], [5.181, 4.384, 6.665], [9.466, 9.316, 3.117], [3.672, 10.853, 3.748], [5.173, 9.923, 7.664], [1.945, 9.777, 8.07], [9.591, 6.98, 4.512], [10.149, 9.384, 5.799], [3.064, 8.218, 3.005], [1.294, 12.375, 4.157], [4.136, 6.006, 4.764], [7.393, 2.872, 5.698], [3.62, 2.803, 8.057], [5.686, 7.228, 7.025], [8.127, 10.868, 7.5], [0.292, 12.079, 6.783], [6.543, 10.266, 3.09], [4.222, 8.875, 5.404], [5.993, 12.603, 8.235], [3.897, 2.984, 4.501]]}}, "structure_relaxed_by_dft": {"cubic_cell_side_angstrom": 13.417, "positions_angstrom": {"Au": [[5.593, 0.817, 0.991], [1.782, 4.709, 8.792], [7.269, 2.868, 10.763], [1.435, 12.12, 9.042], [6.965, 11.183, 10.264], [9.835, 4.713, 6.55], [0.547, 0.262, 1.772], [1.274, 10.458, 11.261], [7.859, 5.669, 11.624], [11.567, 5.786, 2.907], [10.191, 9.557, 8.762], [1.723, 4.415, 3.069], [8.645, 11.218, 1.609], [13.275, 1.364, 6.005], [4.037, 8.129, 9.25], [11.698, 8.714, 1.736], [12.375, 5.759, 11.948], [4.63, 9.326, 1.225], [8.903, 1.032, 4.1], [8.065, 6.792, 2.813]], "Ca": [[10.195, 3.389, 11.718], [12.26, 4.588, 8.894], [1.462, 4.173, 11.681], [4.757, 5.176, 10.178], [6.884, 7.713, 0.307], [0.529, 0.073, 12.075], [10.213, 7.114, 10.38], [7.975, 4.699, 8.691], [6.132, 11.569, 13.329], [4.873, 1.195, 11.249], [11.958, 11.741, 9.714], [0.463, 6.589, 1.259], [11.668, 0.482, 3.85], [12.627, 8.972, 12.467], [10.492, 1.861, 7.164], [3.992, 11.057, 10.353], [6.88, 8.293, 10.175], [8.717, 0.704, 0.944], [0.699, 1.624, 8.761], [2.414, 11.37, 0.789], [10.067, 6.391, 0.523], [6.681, 3.644, 0.212], [9.36, 3.845, 3.235], [12.717, 3.192, 1.343], [12.537, 4.326, 5.189], [0.757, 7.486, 9.89], [3.918, 5.603, 1.452], [2.934, 1.993, 1.007], [8.584, 0.238, 9.961], [11.687, 11.646, 1.242], [3.223, 8.247, 12.285], [9.258, 10.43, 12.084]], "Nb": [[3.644, 0.247, 8.303], [5.258, 0.966, 5.97], [6.037, 11.467, 5.506], [3.363, 11.776, 6.33], [7.224, 5.738, 5.61], [12.605, 9.673, 7.254], [10.818, 12.001, 6.556], [12.133, 10.802, 4.601], [8.953, 11.464, 4.603], [12.313, 7.983, 4.599], [3.871, 0.151, 3.68], [6.263, 4.562, 3.576], [6.289, 1.986, 3.48], [8.527, 7.59, 7.364], [0.444, 6.981, 6.885], [5.633, 7.621, 3.67], [11.329, 7.108, 7.138], [2.271, 4.036, 6.049], [1.422, 9.669, 5.409], [6.665, 12.805, 3.37], [0.557, 9.577, 2.969], [1.451, 6.845, 4.483], [7.424, 8.876, 5.409], [6.248, 1.944, 8.215], [7.828, 0.089, 6.444], [2.98, 6.632, 7.11]], "Ti": [[2.552, 1.134, 5.983], [1.362, 1.858, 3.79], [5.124, 4.038, 6.362], [9.557, 9.132, 3.177], [3.852, 10.826, 3.698], [5.5, 9.853, 7.598], [2.158, 9.625, 7.86], [9.741, 6.808, 4.856], [10.155, 9.336, 5.865], [2.979, 8.333, 2.977], [1.439, 12.269, 3.955], [4.106, 5.941, 4.695], [7.644, 2.898, 5.842], [3.574, 2.781, 8.139], [5.619, 7.07, 7.056], [8.255, 10.895, 7.48], [0.402, 12.126, 6.597], [6.588, 10.034, 2.98], [4.115, 8.88, 5.561], [6.015, 12.556, 8.185], [3.833, 3.023, 4.024]]}}, "notes_on_the_results": {"known_limit": "A later test found that the cells of amorphous Ca₃₂Nb₂₇Ti₂₁Au₂₀ have partly unmixed. On average, Ca is 61% of the atoms in a cell's richer half and 13% in the other, where a random mix would give about 40% and 24%. The means over the cells may therefore depend on their size, and needn't be a uniform film's."}, "run_times": ["tight r²SCAN relaxation in our DFT code, 6 runs (99 to 101 atoms): 71 to 302 s each on 16 vCPUs (AMD EPYC, Intel Xeon).", "r²SCAN relaxations in our DFT code at a strain of each sign, 18 runs (99 to 101 atoms): 103 to 476 s each on 16 vCPUs (AMD EPYC, Intel Xeon)."]}